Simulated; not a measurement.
{"property": "capture of carriers at a defect's level", "host": "zinc-blende GaAs", "formula": "GaAs", "space_group": "F-43m", "defect": "Ga on a site of As next to an interstitial H", "symbol": "Ga_As–H_i", "level": "(+1/0)", "series": ["Capture at the levels of Ga_As–H_i in zinc-blende GaAs", "Capture at the (+1/0) level of Ga_As in zinc-blende GaAs, alone and with a neighbouring defect", "Capture at the (+1/0) level of H_i in zinc-blende GaAs, alone and with a neighbouring defect"], "method": "Every value is calculated by DFT, and not measured, in our plane-wave PAW DFT code. Each is under its method's name: the screened hybrid HSE06; DD-r²SCAN, which is r²SCAN with a share of 1/ε∞ = 0.086 of unscreened exact exchange; the middle-range hybrid HISS; or plain r²SCAN, whose gap is too narrow. The cell has 216 sites, on r²SCAN's lattice, with one mean-value k-point and smooth cutoffs centred on 480 eV (HSE06 and HISS) and 510 eV (DD-r²SCAN and r²SCAN). The defect's runs and the band edges take large frozen cores for As. Each charge's start came from a search of many sites, shapes and spins in r²SCAN and HSE06, on an earlier build. HSE06 relaxed those starts. To find two states that a downhill path joins, one charge's structure is then given the other charge and relaxed. Each method relaxed both states at those spins, and followed each along the line through the minima, with closed shells kept unpolarised. Lower electronic states were searched for at both minima's structures, and not at the other points. The points take a looser SCF tolerance than the default, which moved a test's energy by under 0.2 meV. Where the carrier leaves its orbital on the defect, the difference of the two curves is extended as a straight line. Levels have Kumagai and Oba's correction (Phys. Rev. B 89, 195205), and count from that method's own band edges. The ions beyond the cell are added, as a second vibration that a point charge displaces, to the relaxation energies, Huang–Rhys factors, light, barriers and cross-sections. Cross-sections follow Alkauskas, Yan and Van de Walle (Phys. Rev. B 90, 075202), on each method's anharmonic curves. All take HSE06's electron–phonon coupling with the bands within 26 meV of the edge, uncorrected for the cell's charge, and a point charge's Sommerfeld factor at HSE06's harmonic mean mass. That analysis is by our own code. There is no spin–orbit coupling, dispersion term, vibrational entropy or narrowing of the gap by vibrations.", "lab_check": {"result": "This kind missed most of the marks that were set before it was compared with measurements. Only its levels passed. The figures are HSE06's, mostly for Si, Ge and GaN, and no gate oxide or silicon nitride was checked.", "levels": "Passed in HSE06 and DD-r²SCAN, and missed in the other two. 55 of 57 were found, and missed by 0.13 eV on average (10% of the gap), and by up to 0.67. DD-r²SCAN's missed by 0.13, HISS's by 0.18 and r²SCAN's by 0.28. Differences within a host missed by 0.14 eV, which is 90% of their mean size, though those over 0.2 eV had the right sign in 93% of pairs. The only three in oxides (Ga₂O₃ and ZnO) were all about 0.4 eV too shallow (34 to 71% of their depth). HSE06's gaps of GaN and AlN are 8% too narrow, and the other hybrids' 5 to 16% too wide. Oxides' gaps may be further off.", "relaxation_energies": "Missed. 20 were too large by 0.17 eV on average (53% of the measured mean), as an offset and not a factor, and the other hybrids' were larger still. In GaN about 0.07 eV of that comes from how the measured ones are defined. Changes within a host were good to 28%, and those over 0.1 eV had the right sign in 96% of pairs. Ten phonon energies were 37% too low, largely as they leave out the ions beyond the cell.", "light": "Missed. All 16 energies were too low, by 0.45 eV on average (17%; DD-r²SCAN's missed by 12% and HISS's by 11%) and by up to 1.3 in ZnO, though changes over 0.2 eV within a host all had the right sign. Ten widths in GaN were within 11% on average, but their order was unreliable.", "cross_sections": "Missed badly. 30 of 44 got a value. The 16 that release under three times their relaxation energy were off by a median factor of 10, and by up to 10⁵. The other 14 were off by a median factor of about 6,000, and by up to 10¹⁰ or more, nearly all too low, as were all 7 at attractive centres.", "barriers": "Missed. The cross-sections' own had a value for only 11, which missed by 0.02 eV on average, or as much as their size. Of the 16 classical barriers on the curves, 8 were under 0.1 eV, and the rest were 0.12 to 2.3 eV. So a high barrier or a small cross-section here doesn't show that the real capture is slow."}, "known_error": "A random sample, of 69 levels of 25 defects, was repeated in HSE06 in a cell about twice as large, at one k-point. In gaps over 2 eV the levels moved by 0.3% of the gap on average, the relaxation energies by 1.5% of their mean and the barriers by 5% of theirs. In narrower gaps those were 1.3%, 7% and 27%, the last mostly in a few cases. Cross-sections typically moved under twofold, but at worst by over 10⁵ (in Ge). By the later, fuller set of those repeats, about one in nine distances between the minima, and one in seven Huang–Rhys factors, moved by 10% or more. Searching 26 crossings in all coordinates changed their barriers by about 20% of their mean, and lowered 5 by over 0.1 eV. In a small cell, VASP's HSE06 repeated 172 sums of the two relaxation energies to 0.3% of their mean in the wider gaps, and to 0.5% in the narrower. In one more it ended in another electronic state, and was 55% higher. A barrier that rests on an extended curve is rough. Searching 61 defects again, with three times the random moves, found a lower state at 7 of their 183 stable charges (4%).", "definitions": "Q is the mass-weighted distance along the straight line from the higher charge's minimum (x = 0) to the lower's (x = 1). A charge's relaxation energy is its energy at the other's structure above its own minimum. Its phonon energy is from the cell's curvature along Q about that minimum, and its Huang–Rhys factor counts the phonons in its relaxation. A barrier on the curves is the least classical energy at which the two states meet, with the carrier at its band's edge. Tunnelling or a crossing off the line can make a real activation energy far lower, and a repulsive centre's field adds to it. Marcus's is (released − λ)²/4λ, for the mean relaxation energy λ, where the two are within twofold. A capture is inverted if it releases more than the final charge's relaxation energy. Light's energies are vertical ones, between the level and that band's edge. They're given where they lie in the gap and both charges keep the carrier on the defect, and don't show that it glows. A width is at half height, for a Gaussian. It takes one vibration along the line for all those in the cell, and so is narrower than they would give wherever soft and stiff ones both take part. A cross-section is for direct capture by many phonons alone, into one final structure, and is the coefficient over √(3kT/m), with the density-of-states mass. It leaves out capture through excited or hydrogen-like states, other vibrations, Auger capture and light, so a real one can be far larger. The carrier is taken to be in its band, though many oxides trap holes by themselves. A host's atom between the sites, with an empty site beside it, has sometimes just swung aside by about 1 Å, with its bonds whole. A small v is a vacancy.", "notes_with_values_in_HSE06_unless_they_name_another_method": ["Some of these results are doubtful; see the notes after them."], "band_gap_eV": {"HSE06": 1.35, "DD-r²SCAN": 1.35, "HISS": 1.72, "r²SCAN": 0.96}, "level_above_valence_band_eV": {"HSE06": 0.21, "DD-r²SCAN": 0.13, "HISS": 0.34, "r²SCAN": 0.01}, "distance_between_the_minima_u½Å": {"HSE06": 3.78, "DD-r²SCAN": 3.25, "HISS": 4.3, "r²SCAN": 1.49}, "longest_move_of_an_atom_Å": {"HSE06": 0.3, "DD-r²SCAN": 0.25, "HISS": 0.34, "r²SCAN": 0.09}, "part_of_each_relaxation_energy_from_ions_beyond_the_cell_eV": 0.01, "states": [{"charge": 1, "net_spin_μB": 0, "structure_in_HSE06": "One Ga lies 0.39 Å from a 4-fold site of As, with 1 H at 1.70 Å and 3 Ga at 2.39 to 3.00 Å. One H lies between the sites, with 2 Ga at 1.70 Å. Those two atoms are 1.70 Å apart.", "relaxation_is_a_rough_one_from_an_extended_curve_in": "DD-r²SCAN", "relaxation_energy_eV": {"HSE06": 0.21, "DD-r²SCAN": 0.14, "HISS": 0.33, "r²SCAN": 0.06}, "phonon_energy_meV": {"HSE06": 12, "DD-r²SCAN": 10, "HISS": 13, "r²SCAN": 12}, "Huang_Rhys_factor": {"HSE06": 17.0, "DD-r²SCAN": 12.0, "HISS": 24.0, "r²SCAN": 3.8}}, {"charge": 0, "net_spin_μB": 1, "structure_in_HSE06": "One Ga lies 0.30 Å from a 4-fold site of As, with 1 H at 1.68 Å and 4 Ga at 2.38 to 3.04 Å. One H lies between the sites, with 2 Ga at 1.65 to 1.68 Å. Those two atoms are 1.68 Å apart.", "relaxation_energy_eV": {"HSE06": 0.49, "DD-r²SCAN": 0.39, "HISS": 0.63, "r²SCAN": 0.1}, "phonon_energy_meV": {"HSE06": 20, "DD-r²SCAN": 19, "HISS": 21, "r²SCAN": 18}, "Huang_Rhys_factor": {"HSE06": 24.0, "DD-r²SCAN": 20.0, "HISS": 30.0, "r²SCAN": 5.0}}], "electron_capture": {"reaction": "Ga_As–H_i(+1) + e⁻ → Ga_As–H_i(0)", "centre": "attractive", "energy_released_eV": {"HSE06": 1.14, "DD-r²SCAN": 1.22, "HISS": 1.38, "r²SCAN": 0.95}, "barrier_rests_on_an_extended_curve_in": "HSE06, DD-r²SCAN and HISS", "barrier_on_the_curves_eV": {"HSE06": 0.17, "DD-r²SCAN": 0.29, "HISS": "0.2 to 0.4, by where the extension begins", "r²SCAN": 0.59}, "Marcus's_barrier_eV": {"HISS": 0.43, "r²SCAN": "over 2.5"}, "emitted_light_eV": {"HSE06": 0.65, "DD-r²SCAN": 0.83, "HISS": 0.75, "r²SCAN": 0.85}, "its_width_at_0_K_eV": {"HSE06": 0.22, "DD-r²SCAN": 0.22, "HISS": 0.23, "r²SCAN": 0.12}, "absorbed_light_that_frees_the_carrier_eV": {"HSE06": 1.35, "HISS": 1.71}, "doubts_on_the_cross_section": "The coupling is that of one of several orbitals of nearly the same energy, so the carrier's own may differ. With the coupling at Ga_As–H_i(+1) instead, HSE06 gives 1.3e-17 cm². An attractive centre often captures much faster through its hydrogen-like states.", "direct_multiphonon_cross_section_at_300_K_cm²": {"HSE06": 1e-19, "DD-r²SCAN": 1.7e-21, "r²SCAN": "under 1e-24"}, "its_range_among_the_hybrids_in_decades": 1.8, "in_HSE06": {"coupling_eV_per_u½Å": 0.0004, "coupling_taken_at": "Ga_As–H_i(0)", "Sommerfeld_factor_at_300_K": 3.2, "coefficient_at_300_K_cm³_per_s": 4.8e-12, "cross_section_cm²": {"150 K": 2.1e-21, "450 K": 4.3e-19}, "its_activation_energy_near_300_K_eV": 0.11}}, "hole_capture": {"reaction": "Ga_As–H_i(0) + h⁺ → Ga_As–H_i(+1)", "centre": "neutral", "energy_released_eV": {"HSE06": 0.21, "DD-r²SCAN": 0.13, "HISS": 0.34, "r²SCAN": 0.01}, "barrier_rests_on_an_extended_curve_in": "DD-r²SCAN", "barrier_on_the_curves_eV": {"HSE06": 0.0, "DD-r²SCAN": 0.0, "HISS": 0.0, "r²SCAN": 0.01}, "Marcus's_barrier_eV": {"HISS": 0.01, "r²SCAN": 0.02}, "absorbed_light_that_frees_the_carrier_eV": {"HSE06": 0.7, "DD-r²SCAN": 0.52, "HISS": 0.97, "r²SCAN": 0.1}, "doubts_on_the_cross_section": "A value over 7.3e-14 cm² passes what s-wave scattering allows at 300 K, so it only shows that the capture is very fast.", "direct_multiphonon_cross_section_at_300_K_cm²": {"HSE06": 1.9e-13, "DD-r²SCAN": 1.3e-13, "HISS": 2e-13, "r²SCAN": 1.1e-14}, "its_range_among_the_hybrids_in_decades": 0.2, "in_HSE06": {"coupling_eV_per_u½Å": 0.026, "coupling_taken_at": "Ga_As–H_i(+1)", "Sommerfeld_factor_at_300_K": 1.0, "coefficient_at_300_K_cm³_per_s": 2.8e-06, "cross_section_cm²": {"150 K": 3.4e-13, "450 K": 1.3e-13}, "its_activation_energy_near_300_K_eV": -0.02}}, "agreement_between_methods": {"the_level_lies": {"in the gap's lower half": "HSE06, DD-r²SCAN, HISS and r²SCAN"}, "the_lower_barrier_on_the_curves_is": {"the hole's": "HSE06, DD-r²SCAN and r²SCAN"}, "the_electron's_capture_is": {"inverted": "HSE06, DD-r²SCAN, HISS and r²SCAN"}, "the_hole's_capture_is": {"inverted": "HSE06 and HISS", "not inverted": "DD-r²SCAN and r²SCAN"}, "range_of_λ_among_the_hybrids_as_percent_of_its_mean": 60}, "atoms_in_HSE06": {"orbital_that_takes_the_carrier": "By Löwdin's projections at x = 0.5 and one k-point, which can make like atoms differ, it has 23% on Ga1 (mostly p), 20% on Ga5 (mostly p) and 5% on As5 (mostly p), and 10% on the half of the atoms that is furthest from the defect.", "bonds_and_near_distances_that_change_most_Å_from_+1_to_0": ["Ga5–Ga1 3.116 → 2.573", "Ga7–As5 2.513 → 2.460", "Ga2–H1 1.699 → 1.646", "Ga5–As3 2.403 → 2.453", "Ga5–As4 2.399 → 2.443", "As4–Ga6 2.495 → 2.463"], "columns": "atom | place at x = 0, in Å from the defect's middle | move to x = 1, in Å | moments at x = 0 and 1, in μB | Bader charges likewise", "nearest_atoms": ["H1 | 0.19 0.18 -0.81 | 0.06 0.04 -0.01 | 0.00 0.01 | -0.46 -0.46", "Ga1 | -0.19 -0.18 0.81 | -0.14 -0.14 -0.15 | 0.00 0.22 | 0.26 0.18", "Ga2 | 1.34 1.34 -1.27 | 0.03 0.02 0.05 | 0.00 0.02 | 0.85 0.87", "Ga3 | 1.30 -1.73 1.85 | -0.04 0.06 -0.03 | 0.00 0.02 | 0.58 0.57", "Ga4 | -1.76 1.29 1.83 | 0.05 -0.04 -0.03 | 0.00 0.04 | 0.58 0.57", "Ga5 | -1.86 -1.83 -1.24 | 0.14 0.15 0.22 | 0.00 0.20 | 0.71 0.62", "As1 | 2.72 -0.21 -2.49 | 0.00 0.01 0.01 | 0.00 0.00 | -0.81 -0.81", "As2 | -0.22 2.73 -2.49 | 0.01 -0.01 0.01 | 0.00 0.00 | -0.81 -0.81", "As3 | -0.14 -3.03 -2.42 | -0.05 0.02 0.02 | 0.00 0.05 | -0.79 -0.80", "As4 | -3.05 -0.13 -2.43 | 0.01 -0.05 0.02 | 0.00 0.04 | -0.80 -0.81", "As5 | -3.03 -3.02 0.50 | -0.04 -0.04 -0.03 | 0.00 0.06 | -0.79 -0.80", "Ga6 | -4.47 -1.61 -3.85 | 0.01 0.01 0.02 | 0.00 0.01 | 0.81 0.81", "Ga7 | -4.46 -4.45 -1.00 | -0.01 -0.01 0.00 | 0.00 0.02 | 0.80 0.81"]}, "curves_in_HSE06": {"columns": "x | Q in u½Å | the cell's energy in eV above its own minimum, of Ga_As–H_i(+1) | of Ga_As–H_i(0). Brackets mark a point that the curve leaves out, as one charge's electrons are changing their state there or before it, and a dash one that wasn't obtained.", "points": ["-2.90 | -10.95 | 2.590 | –", "-2.16 | -8.16 | 1.404 | –", "-1.47 | -5.56 | 0.621 | (1.812)", "-0.81 | -3.06 | 0.175 | (1.221)", "0.00 | 0.00 | 0.000 | 0.471", "0.25 | 0.95 | 0.014 | 0.286", "0.50 | 1.89 | 0.053 | 0.138", "0.75 | 2.84 | 0.112 | 0.038", "1.00 | 3.78 | 0.195 | 0.000", "1.49 | 5.65 | (0.504) | 0.199", "1.83 | 6.91 | (1.027) | 0.688", "2.08 | 7.88 | – | 1.512", "2.30 | 8.68 | – | 2.679"]}, "host_crystal": {"primitive_cell_Å": ["2.8340 -2.8341 0.0000", "-2.8340 0.0000 -2.8340", "2.8340 2.8341 0.0000"], "supercell_matrix": [[3, 6, 3], [3, 0, 3], [3, 0, -3]], "nearest_image_Å": 17, "means_over_directions_in_r²SCAN": {"optical_permittivity": 11.67, "static_permittivity": 13.6, "mean_longitudinal_optical_phonon_meV": 36}, "masses_of_one_band_and_valley_in_HSE06": {"electron": {"density_of_states": 0.061, "harmonic_mean": 0.061}, "hole": {"density_of_states": 0.58, "harmonic_mean": 0.13}}}, "notes_on_the_results": {"notes_with_values_in_HSE06_unless_they_name_another_method": ["In the search for starts Ga_As–H_i(+1) had another spin within 0.1 eV, so its spin is undecided.", "In r²SCAN the search's lowest Ga_As–H_i(+1) had a net spin of 2 μB, but that method's values here are at HSE06's spin.", "In HISS the range of the electron's barrier includes an extension from a point at which two orbitals seem to mix, which tends to be too high.", "In this host bonds that should be equal can come out slightly unequal. "]}, "run_times": ["HSE06 relaxation and search for lower electronic states in our DFT code, 3 runs (217 atoms): 45 to 64 s each on one H100.", "HSE06 in our DFT code: both charges' relaxations, the points of both curves, and the searches for lower electronic states (217 atoms): 432 s on one H100.", "HSE06 relaxation of the perfect supercell, and band edges in the primitive cell, in our DFT code (216 atoms): 14 s on one H200.", "HSE06 electron–phonon couplings with the band edges in our DFT code (217 atoms): 545 s on one H100.", "DD-r²SCAN in our DFT code: both charges' relaxations, the points of both curves, and the searches for lower electronic states (217 atoms): 538 s on one H100.", "DD-r²SCAN relaxation of the perfect supercell, and band edges in the primitive cell, in our DFT code (216 atoms): 17 s on one H100.", "HISS in our DFT code: both charges' relaxations, the points of both curves, and the searches for lower electronic states (217 atoms): 484 s on one H100.", "HISS relaxation of the perfect supercell, and band edges in the primitive cell, in our DFT code (216 atoms): 37 s on one H100.", "r²SCAN in our DFT code: both charges' relaxations, the points of both curves, and the searches for lower electronic states (217 atoms): 3,606 s on 32 vCPUs (AMD EPYC 9755).", "r²SCAN relaxation of the perfect supercell, and band edges in the primitive cell, in our DFT code (216 atoms): 69 s on 32 vCPUs (AMD EPYC 9755)."]}